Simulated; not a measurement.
{"material": "amorphous Hf₆₃Lu₁₉Zr₁₀Ta₈ oxide", "family": "amorphous high-κ oxides", "design": {"base": "Hf", "second": "Lu", "second_percent": 19, "third": "Ta", "third_percent": 8, "fourth": "Zr", "fourth_percent": 10, "nitrogen": 0}, "nominal_atomic_percent": {"Hf": 21.39, "Lu": 6.45, "O": 66.04, "Ta": 2.72, "Zr": 3.4}, "method": "One cell of this glass, which learned potentials quenched from the melt and DFT then relaxed. One cell's values scatter about the glass's. Springs kept the hot anions from pairing. So fast a quench leaves more disorder than a real glass has, and the composition may really crystallise or unmix. VASP then calculated the cells in r²SCAN+rVV10 at one k-point, without spin. A cell counts as relaxed if no force is over 0.15 eV/Å. A learned potential proposes how the ions follow a strain or a field, and directions in which it slides are pinned. That can leave one cell's modulus a fifth too high. The moduli are Voigt's averages, an upper bound. Neighbours are counted within 1.32 times the cation's usual distance to its three nearest anions, and their means are over the cations. The mean bond length averages each kind of bond's median. The formation energy is from the elements' crystals and molecules, whose runs had their own cutoff and k-meshes, with no correction. The electrons' responses are plain r²SCAN's. The spectrum is of independent electrons on a finer mesh, with the empty bands raised by HSE06's shift. Tauc's line is fitted where α is 30,000 to 200,000 per cm, and no gap is given where it ends well below the cells' lowest transitions. The index is at 633 nm, from ε∞ in a finite field, with that spectrum's dispersion.", "check_against_measurements": {"summary": "Against measurements on dense films and bulk glasses of oxides and oxynitrides, this method's mean error, and its root-mean-square error in a change, were: density 1% low and 5% (45 cases); Young's modulus 18% low and 21% (29 cases); index 1% high and 3% (34 cases); dielectric constant κ 3% low and 37% (76 cases); Tauc gap 13% low and 23% (31 cases, and 1 with no value). Over amorphous materials of all sorts, they were 1% high and 2% for 50 bond lengths, and 1% high and 13% for 53 coordination numbers. No formation energy or thermal conductivity was compared.", "properties": {"density": {"bar": "met", "least_change_taken_as_resolved": "12%"}, "Young's modulus": {"bar": "missed, with an error in a change of 21% (23% among films), against a bar of 11% and 64% for predicting no change", "least_change_taken_as_resolved": "26%"}, "refractive index": {"bar": "missed, with an error in a change of 4.1% among films, against a bar of 3.5% and 19% for predicting no change", "least_change_taken_as_resolved": "7%"}, "dielectric constant κ": {"bar": "missed, with an error in a change of 37% (45% among films), against a bar of 15% and 90% for predicting no change", "least_change_taken_as_resolved": "57%"}, "Tauc gap": {"bar": "missed, with an error in a change of 23%, against a bar of 9% and 39% for predicting no change", "least_change_taken_as_resolved": "26%"}, "mean bond length": {"bar": "missed, with an error in a change of 2.7% among films, against a bar of 2% and 22% for predicting no change", "least_change_taken_as_resolved": "4%"}, "mean coordination number": {"bar": "missed, with an error in a change of 13% (15% among films), against a bar of 10% and 69% for predicting no change", "least_change_taken_as_resolved": "17%"}}}, "atoms_in_the_cell": {"Hf": 21, "Lu": 5, "O": 65, "Ta": 3, "Zr": 4}, "density_g_per_cm3": 9.028, "youngs_modulus_gpa": 147.61, "mean_coordination": 6.485, "mean_bond_length_angstrom": 2.127, "formation_energy_ev_per_atom": -3.683, "bulk_modulus_gpa": 125.434, "shear_modulus_gpa": 56.605, "failures": [], "structure_from_the_learned_potential": {"cubic_cell_side_angstrom": 10.671, "positions_angstrom": {"Hf": [[7.572, 10.184, 7.493], [0.889, 8.03, 5.426], [5.947, 6.101, 2.642], [2.432, 1.6, 0.101], [10.268, 0.846, 6.013], [8.882, 6.838, 7.874], [4.691, 8.036, 10.432], [3.171, 5.436, 5.145], [10.334, 10.123, 9.444], [5.37, 0.213, 2.004], [2.344, 2.556, 6.443], [6.665, 5.411, 9.831], [10.036, 4.249, 6.074], [7.592, 3.467, 1.657], [0.511, 4.145, 3.068], [8.14, 10.027, 3.325], [1.655, 7.383, 8.469], [8.843, 6.735, 3.897], [5.941, 2.182, 9.667], [0.348, 8.76, 2.122], [8.176, 8.314, 0.355]], "Lu": [[0.528, 3.829, 9.193], [4.33, 3.418, 2.469], [6.133, 4.537, 6.321], [3.597, 4.84, 8.429], [3.449, 8.258, 2.935]], "O": [[9.997, 5.073, 7.976], [4.096, 10.345, 3.766], [5.485, 3.842, 8.682], [9.92, 6.687, 5.971], [3.662, 0.88, 6.83], [5.737, 9.888, 6.169], [6.059, 1.902, 1.056], [2.163, 6.051, 7.086], [4.827, 6.366, 6.3], [5.81, 4.602, 1.182], [1.309, 0.206, 1.34], [6.744, 1.022, 8.395], [9.434, 0.645, 0.125], [1.493, 1.045, 5.318], [7.865, 8.49, 4.524], [5.152, 9.271, 8.955], [1.696, 9.399, 3.606], [1.628, 0.189, 9.257], [7.906, 5.623, 2.359], [7.083, 9.823, 1.568], [4.087, 6.559, 1.56], [7.548, 3.565, 10.26], [9.834, 2.428, 4.786], [1.885, 5.67, 9.75], [10.068, 10.53, 2.89], [8.269, 0.397, 5.503], [10.511, 9.601, 5.616], [3.856, 3.943, 6.446], [10.509, 8.146, 8.328], [0.287, 2.649, 7.154], [1.853, 7.542, 1.504], [6.378, 0.542, 3.795], [3.641, 2.102, 4.418], [3.069, 3.78, 0.6], [10.279, 8.701, 0.217], [4.764, 5.045, 3.926], [7.094, 6.082, 4.879], [0.595, 2.411, 0.044], [7.203, 5.638, 7.884], [2.483, 4.844, 2.962], [6.557, 3.336, 3.388], [1.07, 2.263, 2.746], [2.27, 8.83, 7.127], [6.005, 2.192, 5.821], [8.229, 9.379, 9.333], [8.94, 8.222, 2.287], [3.586, 1.406, 1.843], [9.72, 4.905, 4.149], [4.325, 9.387, 1.235], [7.539, 8.167, 7.087], [8.439, 6.604, 9.899], [2.384, 3.065, 8.504], [6.433, 7.246, 0.626], [2.822, 8.414, 9.676], [8.362, 1.547, 2.579], [4.806, 6.25, 9.492], [0.127, 7.381, 3.652], [9.641, 3.371, 1.778], [9.491, 0.303, 7.813], [0.554, 5.258, 1.379], [2.671, 7.273, 4.689], [1.432, 4.116, 5.213], [4.125, 1.142, 9.706], [8.105, 3.699, 6.085], [5.436, 7.833, 3.628]], "Ta": [[10.185, 1.467, 1.618], [2.348, 5.643, 1.063], [4.919, 0.772, 5.299]], "Zr": [[3.398, 10.109, 8.364], [7.762, 2.259, 4.612], [2.228, 0.682, 3.407], [6.104, 7.768, 5.593]]}}, "structure_relaxed_by_dft": {"cubic_cell_side_angstrom": 10.652, "positions_angstrom": {"Hf": [[7.574, 10.172, 7.454], [0.875, 8.048, 5.411], [5.941, 6.088, 2.644], [2.441, 1.613, 0.054], [10.237, 0.884, 5.988], [8.854, 6.859, 7.886], [4.663, 8.0, 10.427], [3.17, 5.409, 5.163], [10.331, 10.091, 9.399], [5.35, 0.209, 1.988], [2.333, 2.538, 6.458], [6.665, 5.412, 9.831], [10.032, 4.296, 6.068], [7.597, 3.463, 1.641], [0.488, 4.108, 3.083], [8.115, 10.031, 3.32], [1.646, 7.338, 8.448], [8.816, 6.746, 3.875], [5.953, 2.174, 9.655], [0.344, 8.753, 2.11], [8.16, 8.324, 0.357]], "Lu": [[0.483, 3.813, 9.189], [4.325, 3.406, 2.442], [6.123, 4.522, 6.324], [3.58, 4.779, 8.482], [3.441, 8.241, 2.958]], "O": [[9.985, 5.114, 7.971], [4.082, 10.311, 3.766], [5.503, 3.826, 8.669], [9.902, 6.684, 5.973], [3.649, 0.874, 6.809], [5.723, 9.873, 6.166], [6.048, 1.913, 1.062], [2.184, 5.979, 7.101], [4.809, 6.352, 6.284], [5.817, 4.599, 1.163], [1.298, 0.181, 1.337], [6.759, 1.012, 8.39], [9.404, 0.605, 0.123], [1.483, 1.061, 5.299], [7.853, 8.499, 4.523], [5.152, 9.232, 8.953], [1.676, 9.381, 3.626], [1.637, 0.176, 9.224], [7.91, 5.627, 2.327], [7.063, 9.824, 1.543], [4.075, 6.531, 1.573], [7.568, 3.56, 10.238], [9.84, 2.471, 4.73], [1.853, 5.655, 9.755], [10.051, 10.519, 2.908], [8.252, 0.426, 5.47], [10.468, 9.614, 5.616], [3.846, 3.903, 6.468], [10.505, 8.159, 8.302], [0.277, 2.667, 7.144], [1.849, 7.531, 1.51], [6.352, 0.563, 3.771], [3.641, 2.095, 4.398], [3.077, 3.77, 0.552], [10.255, 8.683, 0.208], [4.748, 5.034, 3.924], [7.078, 6.073, 4.85], [0.576, 2.38, 0.056], [7.196, 5.647, 7.878], [2.475, 4.782, 2.932], [6.56, 3.369, 3.376], [1.069, 2.242, 2.721], [2.273, 8.779, 7.093], [6.009, 2.197, 5.806], [8.228, 9.329, 9.273], [8.915, 8.239, 2.282], [3.57, 1.393, 1.817], [9.704, 4.937, 4.151], [4.3, 9.361, 1.233], [7.53, 8.162, 7.048], [8.427, 6.596, 9.902], [2.365, 2.979, 8.559], [6.419, 7.24, 0.624], [2.811, 8.379, 9.643], [8.35, 1.545, 2.573], [4.801, 6.224, 9.481], [0.112, 7.391, 3.645], [9.632, 3.364, 1.786], [9.486, 0.324, 7.793], [0.521, 5.265, 1.415], [2.633, 7.22, 4.679], [1.428, 4.101, 5.207], [4.152, 1.113, 9.689], [8.119, 3.699, 6.092], [5.446, 7.83, 3.611]], "Ta": [[10.167, 1.44, 1.607], [2.319, 5.633, 1.087], [4.908, 0.779, 5.278]], "Zr": [[3.413, 10.067, 8.335], [7.758, 2.292, 4.592], [2.215, 0.679, 3.391], [6.091, 7.762, 5.585]]}}, "run_times": ["melt and quench on the learned potential PET-MAD-S 1.6 (with VASP's single points, to correct its pressure), 6 runs (97 to 103 atoms): 6,961 to 12,573 s each on 4 vCPUs (AMD EPYC).", "r²SCAN+rVV10 relaxation in VASP, 6 runs (97 to 103 atoms): 1,513 to 3,397 s each on 16 vCPUs (AMD EPYC, Intel Xeon).", "r²SCAN response to a field in VASP, 4 runs (97 to 103 atoms): 2,583 to 4,233 s each on 16 vCPUs (AMD EPYC).", "r²SCAN+rVV10 force constants in VASP, 4 runs (97 to 103 atoms): 841 to 1,704 s each on 16 vCPUs (AMD EPYC).", "r²SCAN+rVV10 elastic constants in VASP, 6 runs (97 to 103 atoms): 1,277 to 2,294 s each on 16 vCPUs (AMD EPYC, Intel Xeon).", "HSE06 levels in VASP, 4 runs (97 to 103 atoms): 451 to 642 s each on 16 vCPUs (AMD EPYC, Intel Xeon).", "r²SCAN optical spectrum in VASP, 4 runs (97 to 103 atoms): 885 to 1,385 s each on 16 vCPUs (AMD EPYC, Intel Xeon)."]}